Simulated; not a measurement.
{"material": "amorphous Si₃N₄", "defect": "interstitial Ag", "method": "These results are calculated by density functional theory, in the hybrid HSE06 unless a key names another functional. The film is modelled by 6 periodic cells, with no surface, which were chosen from 32 for a low energy, a wide gap and few dangling bonds. First learned NEP potentials quenched them from the melt at about 20 K/ps and a chosen density, with springs against gas molecules, and the learned PET-MAD-S 1.6 annealed those. r²SCAN then aged each by keeping whichever of over 100 local disturbances lowered it, and r²SCAN+rVV10 relaxed it to zero stress. Plain r²SCAN then relaxed its atoms once more. Each site is a random hollow of a cell. The film only relaxes about the defect, and isn't melted or annealed with it, so an impurity that was there during growth may be bonded otherwise. The search can move the defect by a bond or more, and to another place at each charge. Our plane-wave PAW DFT code relaxed each charge at fixed volume and spin, first in r²SCAN (500 eV) from distorted starts and from the neighbouring charges' structures, and then in HSE06 (450 eV) from the best of those, and at some sites also from the bond that two holes make in the cell with nothing added, at Γ. Spin–orbit coupling and zero-point motion are left out. Charged cells have Kumagai and Oba's correction, and vertical levels that of Gake et al., both in our own code, with the film's dielectric constants from perturbation theory in r²SCAN, at Γ in one to three of its cells. A carrier that is trapped away from the defect gets a point charge of its own, even in a neutral cell. Where such a neutral has one pair and no spin, the defect's point charge is shifted by the dipole of the ions' moves. With a distant carrier the correction is rough, and can be off by more than the error stated below.", "known_error": "In our tests, mostly on vacancies, H and main-group guests in oxides and nitrides, a site's thermodynamic level in HSE06 moved by 0.05 eV in VASP at the same structures (root mean square), by 0.2 in a cell four times as large, and by 0.2 with 60% more starts, which moved a mean of six sites by 0.1. Most hardly moved, and a few by 1 eV or more. Those starts moved HSE06's vertical levels by 0.4 eV, and formation energies in both HSE06 and r²SCAN by 0.2, apart from two sites in Si₃N₄. Where we compared them, HSE06's gaps of such cells lay from about 1.5 eV under measured ones (SiO₂ and AlN) to about 1 over (Nb₂O₅), so whether a level near an edge is in a real film's gap isn't settled.", "check_against_measurements": "We found no measured level of an identified defect in an amorphous nitride. In HSE06, eleven vertical levels in amorphous oxides were 0.9 eV from measured absorption, photoemission and detrapping energies (root mean square), which misses our bar of 0.6, though an absorption also has the attraction that these leave out. The error in a change was 1.2 eV, against 2.1 for predicting none. HSE06's thermodynamic levels in two silicate glasses failed against redox potentials in melts: under 80% of pairs were in order, and changes were worse than predicting none. A melt compensates each charge and these cells don't, and the errors follow the defect's charge, by about 1 eV for each unit.", "definitions": "A level is the Fermi level at which two relaxed charges are equal in energy, whatever barrier lies between them. A vertical level keeps the atoms of its first charge, and has no attraction between electron and hole. Each method's edges are its own highest filled and lowest empty levels of the same cell with nothing added. They can be tail states, and they and the film's own traps can lie on the miscoordinated atoms that a fast quench leaves. U is the level at which a charge gains an electron less that at which it loses one. It is given only at sites where every carrier is on or beside the defect, and the spin on the Ag changes in both steps with no bond between anions made or broken, so its mean needn't be the difference of the mean levels. A carrier counts as spread if under about half of it lies in a sphere of 15 atoms' volume. So small a cell can't hold a shallow, hydrogen-like state. A state with no unpaired electron is spin-restricted. Each method has its own state of each charge, which is the lowest that it found before any correction, except that one with a spread carrier has to be 0.7 eV lower to count, and one with a carrier trapped elsewhere 0.5 eV. Charges that weren't tried can be lower, as the film itself can trap further carriers. A bond is any contact within 0.45 Å of the covalent radii's sum that no third atom bridges at over 80°. But two cations, or two anions, that have two N or O neighbours in common count as bonded only if they share a filled orbital near the gap. Formation energies have the Fermi level at the method's own valence edge, and exchange atoms with fcc Ag. They leave out what the glass itself gained, where undoing the defect shows a gain. If the Ag held all the change, its formal valence would be the charge. An atom's spin or share is that in its Voronoi cell. Where a state lists contacts between the film's cations, two that have an N or O neighbour in common appear only if they share a filled orbital near the gap. A real bond can be missing from that list.", "charges_tried": ["+3", "+2", "+1", "0", "−1"], "site": "4 of 6", "place_angstrom": [10.22, 10.3, 0.01], "the_host_cells_atoms_by_number_of_bonds_in_r2scan": {"N": {"2": 3, "3": 56, "4": 5}, "Si": {"4": 46, "5": 2}}, "structure_before_relaxing_made_from_the_r2scan_host": {"lattice_angstrom": [[10.895, -0.11, -0.23], [-0.111, 10.593, 0.037], [-0.231, 0.037, 10.568]], "positions_angstrom": {"N1": [8.18, 4.23, 0.93], "N2": [6.52, 0.1, 9.46], "N3": [7.82, 9.2, 4.79], "N4": [3.16, 2.53, 0.58], "N5": [0.16, 4.86, 8.09], "N6": [5.73, 0.32, 6.84], "N7": [5.23, 3.56, 2.25], "N8": [5.9, 0.13, 4.06], "N9": [1.57, 10.33, 7.78], "N10": [7.11, 6.58, 0.59], "N11": [5.29, 4.15, 7.15], "N12": [2.09, 9.65, 10.44], "N13": [7.27, 9.54, 2.02], "N14": [4.32, 7.58, 6.56], "N15": [3.23, 3.65, 5.17], "N16": [2.48, 4.24, 2.72], "N17": [7.47, 2.34, 8.16], "N18": [1.25, 0.19, 2.22], "N19": [9.86, 2.35, 6.88], "N20": [9.54, 6.27, 9.98], "N21": [8.59, 1.46, 0.4], "N22": [4.88, 6.47, 9.06], "N23": [1.02, 7.09, 6.51], "N24": [9.58, 3.28, 4.01], "N25": [4.81, 5.26, 4.49], "N26": [6.9, 1.74, 2.34], "N27": [1.92, 1.7, 6.45], "N28": [6.91, 8.38, 7.76], "N29": [8.71, 10.39, 7.96], "N30": [4.51, 9.2, 8.72], "N31": [4.66, 8.19, 0.63], "N32": [4.71, 6.1, 1.79], "N33": [8.92, 7.16, 2.11], "N34": [7.29, 5.13, 8.63], "N35": [2.18, 9.92, 4.8], "N36": [9.76, 3.53, 9.56], "N37": [10.87, 2.75, 1.55], "N38": [7.17, 5.26, 3.31], "N39": [8.37, 8.78, 10.25], "N40": [5.85, 2.62, 10.38], "N41": [7.79, 4.11, 5.99], "N42": [1.22, 1.8, 4.05], "N43": [1.27, 2.48, 8.97], "N44": [5.33, 8.03, 3.6], "N45": [9.33, 7.93, 6.5], "N46": [3.6, 4.05, 9.38], "N47": [-0.28, 8.82, 8.97], "N48": [2.66, 8.55, 2.48], "N49": [1.31, 4.8, 0.21], "N50": [10.42, 10.21, 5.78], "N51": [2.99, 6.85, 4.39], "N52": [9.47, 0.51, 3.03], "N53": [5.72, 2.46, 4.88], "N54": [2.82, 5.52, 7.28], "N55": [0.02, 5.5, 2.73], "N56": [2.38, 7.81, 8.79], "N57": [3.78, 1.49, 3.0], "N58": [8.13, 1.24, 5.53], "N59": [3.88, 1.31, 8.79], "N60": [9.49, 5.95, 4.81], "N61": [0.95, 4.51, 5.32], "N62": [0.29, 7.95, 4.06], "N63": [0.25, 8.2, 1.18], "N64": [6.75, 6.78, 5.57], "Si65": [7.53, 9.54, 8.91], "Si66": [2.08, 3.61, 10.06], "Si67": [6.29, 0.96, 5.51], "Si68": [5.5, 5.11, 2.94], "Si69": [5.27, 7.87, 7.98], "Si70": [10.62, 7.15, 2.35], "Si71": [8.03, 5.71, 1.96], "Si72": [4.94, 7.01, 5.02], "Si73": [5.34, 6.65, 0.23], "Si74": [1.35, 0.1, 6.06], "Si75": [7.65, 8.09, 6.18], "Si76": [7.79, 5.53, 4.99], "Si77": [4.2, 5.05, 8.19], "Si78": [5.13, 0.16, 8.33], "Si79": [10.46, 7.28, 5.35], "Si80": [6.63, 3.06, 1.33], "Si81": [-0.21, 3.17, 8.38], "Si82": [4.85, 3.74, 5.55], "Si83": [8.1, 0.59, 1.91], "Si84": [1.75, 2.88, 5.28], "Si85": [2.38, 0.58, 3.5], "Si86": [2.02, 8.28, 4.08], "Si87": [7.11, 1.65, 9.69], "Si88": [3.44, 8.7, 9.91], "Si89": [10.62, 5.05, 9.49], "Si90": [6.99, 3.97, 7.55], "Si91": [8.9, 2.9, 5.45], "Si92": [9.89, 9.35, 7.28], "Si93": [9.53, 2.9, 0.5], "Si94": [7.93, 5.56, 10.0], "Si95": [7.91, 8.21, 1.15], "Si96": [9.12, -0.08, 4.68], "Si97": [0.98, 4.37, 1.87], "Si98": [1.35, 9.15, 8.96], "Si99": [4.19, 7.75, 2.26], "Si100": [2.68, 7.22, 7.19], "Si101": [3.54, 2.98, 2.14], "Si102": [11.0, 1.32, 2.58], "Si103": [2.93, 5.1, 4.26], "Si104": [5.48, 1.63, 3.37], "Si105": [6.51, 9.3, 3.63], "Si106": [1.56, 9.36, 1.39], "Si107": [1.18, 5.39, 6.84], "Si108": [2.27, 1.35, 8.1], "Si109": [10.42, 4.69, 4.07], "Si110": [8.53, 1.32, 7.27], "Si111": [9.9, 7.98, 10.1], "Si112": [4.21, 2.55, 9.93], "Ag113": [10.22, 10.3, 0.01]}}, "gap_in_hse06_ev": 4.14, "gap_in_r2scan_ev": 3.26, "levels": [{"charges": "+3/+2", "above_valence_edge_in_hse06_ev": -0.22, "below_conduction_edge_in_hse06_ev": 4.36, "above_valence_edge_in_r2scan_ev": -0.98, "notes_on_hse06": ["Here it lies below the valence edge, so charge +3 is at best metastable.", "Here a carrier lies mainly on the film's atoms beyond the defect's first neighbours at charge +3, in a trap that the film has anyway or that the defect made."]}, {"charges": "+2/+1", "above_valence_edge_in_hse06_ev": 0.06, "below_conduction_edge_in_hse06_ev": 4.08, "above_valence_edge_in_r2scan_ev": -0.34}, {"charges": "+1/0", "above_valence_edge_in_hse06_ev": 2.4, "below_conduction_edge_in_hse06_ev": 1.74, "above_valence_edge_in_r2scan_ev": 1.75, "notes_on_hse06": ["Here a carrier lies mainly on the film's atoms beyond the defect's first neighbours at charge 0, in a trap that the film has anyway or that the defect made."]}, {"charges": "0/−1", "above_valence_edge_in_hse06_ev": 2.34, "below_conduction_edge_in_hse06_ev": 1.8, "above_valence_edge_in_r2scan_ev": 1.79, "notes_on_hse06": ["Here a carrier lies mainly on the film's atoms beyond the defect's first neighbours at charge 0 and −1, in a trap that the film has anyway or that the defect made."]}, {"charges": "+1/−1", "above_valence_edge_in_hse06_ev": 2.37, "below_conduction_edge_in_hse06_ev": 1.77, "above_valence_edge_in_r2scan_ev": 1.77, "notes_on_hse06": ["Here a carrier lies mainly on the film's atoms beyond the defect's first neighbours at charge −1, in a trap that the film has anyway or that the defect made."]}], "vertical_levels": [{"from_charge": "+2", "to_charge": "+1", "above_valence_edge_in_hse06_ev": 0.79, "below_conduction_edge_in_hse06_ev": 3.35}, {"from_charge": "+1", "to_charge": "+2", "above_valence_edge_in_hse06_ev": -0.58, "below_conduction_edge_in_hse06_ev": 4.72, "notes_on_hse06": ["Here it lies within the valence band."]}], "states_in_hse06": [{"charge": "+3", "unpaired_electrons": 2, "carriers": "some trapped elsewhere in the film", "formation_energy_in_r2scan_ev": 0.98, "correction_included_in_hse06_ev": 2.6, "bonds_of_the_added_Ag": "N at 2.06, N at 2.25, N at 2.33, N at 2.53 Å", "atoms_with_most_spin": [{"atom": "N6", "spin": 0.75, "from_the_added_atom_angstrom": 6.3, "bonds": "Si at 1.65, Si at 1.69 Å"}, {"atom": "N18", "spin": 0.38, "from_the_added_atom_angstrom": 2.1, "bonds": "Si at 1.71, Si at 1.72, Ag at 2.06 Å"}, {"atom": "Ag113", "spin": 0.31}, {"atom": "N17", "spin": 0.12, "from_the_added_atom_angstrom": 5.4, "bonds": "Si at 1.72, Si at 1.74, Si at 1.83 Å"}], "other_minima": [{"uncorrected_energy_over_this_in_hse06_ev": 0.05, "unpaired_electrons": 0}, {"uncorrected_energy_over_this_in_hse06_ev": 0.82, "unpaired_electrons": 0, "carriers": "on or beside the defect"}], "unpaired_electrons_tried_in_either_method": [0, 2], "starts": {"HSE06": 3, "r²SCAN": 15}, "largest_force_ev_per_angstrom": 0.032, "relaxed_positions_of_atoms_that_moved_over_0.15_angstrom": {"N6": [5.86, 0.44, 6.93], "N18": [1.38, 0.04, 2.08], "N48": [2.68, 8.35, 2.46], "N52": [9.4, 0.62, 3.12], "Si102": [10.49, 1.99, 3.11], "Si106": [1.64, 9.14, 1.37], "Ag113": [12.12, 11.65, 0.17]}}, {"charge": "+2", "unpaired_electrons": 1, "carriers": "on or beside the defect", "lowest_of_the_charges_tried_at_fermi_levels": "below 0.06 eV", "formation_energy_in_r2scan_ev": 0.0, "correction_included_in_hse06_ev": 1.37, "bonds_of_the_added_Ag": "N at 2.06, N at 2.25, N at 2.32, N at 2.52 Å", "atoms_with_most_spin": [{"atom": "N18", "spin": 0.38, "from_the_added_atom_angstrom": 2.1, "bonds": "Si at 1.71, Si at 1.72, Ag at 2.06 Å"}, {"atom": "Ag113", "spin": 0.31}], "unpaired_electrons_tried_in_either_method": [1], "starts": {"HSE06": 1, "r²SCAN": 19}, "largest_force_ev_per_angstrom": 0.022, "relaxed_positions_of_atoms_that_moved_over_0.15_angstrom": {"N18": [1.38, 0.04, 2.08], "N48": [2.67, 8.34, 2.47], "N52": [9.39, 0.62, 3.12], "Si102": [10.49, 1.99, 3.11], "Si106": [1.64, 9.14, 1.37], "Ag113": [12.12, 11.65, 0.16]}}, {"charge": "+1", "unpaired_electrons": 0, "carriers": "on or beside the defect", "lowest_of_the_charges_tried_at_fermi_levels": "above 0.06 eV and below 2.37 eV", "formation_energy_in_r2scan_ev": -0.35, "correction_included_in_hse06_ev": 0.46, "bonds_of_the_added_Ag": "N at 2.16, N at 2.29, N at 2.60 Å", "unpaired_electrons_tried_in_either_method": [0, 2], "starts": {"HSE06": 1, "r²SCAN": 15}, "largest_force_ev_per_angstrom": 0.044, "relaxed_positions_of_atoms_that_moved_over_0.15_angstrom": {"N18": [1.34, 0.03, 2.1], "N37": [10.76, 2.89, 1.63], "N48": [2.68, 8.36, 2.46], "N52": [9.38, 0.63, 3.13], "Si85": [2.21, 0.61, 3.4], "Si102": [10.48, 2.0, 3.11], "Si106": [1.64, 9.22, 1.37], "Ag113": [11.72, 11.68, 0.14]}}, {"charge": "0", "unpaired_electrons": 1, "carriers": "some trapped elsewhere in the film", "formation_energy_in_r2scan_ev": 1.4, "correction_included_in_hse06_ev": 0.1, "bonds_of_the_added_Ag": "N at 2.17, N at 2.31, N at 2.57 Å", "atoms_with_most_spin": [{"atom": "Si80", "spin": 0.48, "from_the_added_atom_angstrom": 5.9, "bonds": "N at 1.69, N at 1.70, N at 1.75 Å"}, {"atom": "N1", "spin": 0.13, "from_the_added_atom_angstrom": 4.8, "bonds": "Si at 1.71, Si at 1.75, Si at 1.79 Å"}], "unpaired_electrons_tried_in_either_method": [1], "starts": {"HSE06": 2, "r²SCAN": 20}, "largest_force_ev_per_angstrom": 0.027, "relaxed_positions_of_atoms_that_moved_over_0.15_angstrom": {"N1": [8.57, 4.53, 0.81], "N6": [5.87, 0.33, 6.94], "N7": [5.02, 3.43, 2.45], "N18": [1.28, -0.01, 2.1], "N20": [9.59, 6.37, 9.77], "N21": [8.51, 1.61, 0.48], "N26": [6.7, 1.66, 2.35], "N37": [10.77, 2.88, 1.63], "N42": [1.07, 1.83, 4.07], "N48": [2.68, 8.34, 2.45], "N52": [9.33, 0.66, 3.13], "N57": [3.58, 1.46, 3.06], "Si80": [6.38, 3.04, 1.42], "Si85": [2.13, 0.56, 3.41], "Si93": [9.47, 3.07, 0.5], "Si101": [3.39, 2.94, 2.21], "Si102": [10.45, 2.01, 3.1], "Si104": [5.29, 1.6, 3.42], "Si106": [1.64, 9.2, 1.36], "Ag113": [11.64, 11.65, 0.14]}}, {"charge": "−1", "unpaired_electrons": 0, "carriers": "some trapped elsewhere in the film", "lowest_of_the_charges_tried_at_fermi_levels": "above 2.37 eV", "formation_energy_in_r2scan_ev": 3.19, "correction_included_in_hse06_ev": 0.13, "bonds_of_the_added_Ag": "N at 2.17, N at 2.32, N at 2.56 Å", "trapped_pairs": [{"what": "a pair of electrons", "mainly_on": [{"atom": "Si80", "share": 0.3, "from_the_added_atom_angstrom": 6.0, "bonds": "N at 1.73, N at 1.74, N at 1.79 Å"}, {"atom": "N1", "share": 0.11, "from_the_added_atom_angstrom": 4.7, "bonds": "Si at 1.71, Si at 1.72, Si at 1.78 Å"}]}], "other_minima": [{"uncorrected_energy_over_this_in_hse06_ev": 0.78, "unpaired_electrons": 0, "carriers": "on or beside the defect"}], "unpaired_electrons_tried_in_either_method": [0], "starts": {"HSE06": 3, "r²SCAN": 27}, "largest_force_ev_per_angstrom": 0.039, "relaxed_positions_of_atoms_that_moved_over_0.15_angstrom": {"N1": [8.68, 4.57, 0.79], "N7": [4.94, 3.35, 2.52], "N18": [1.25, -0.03, 2.1], "N20": [9.59, 6.38, 9.7], "N21": [8.52, 1.61, 0.46], "N26": [6.72, 1.76, 2.32], "N37": [10.77, 2.87, 1.62], "N42": [1.05, 1.81, 4.08], "N48": [2.67, 8.34, 2.45], "N52": [9.31, 0.67, 3.13], "N57": [3.56, 1.4, 3.06], "N61": [0.84, 4.4, 5.43], "Si68": [5.65, 4.93, 2.81], "Si80": [6.34, 3.2, 1.41], "Si83": [7.98, 0.69, 1.94], "Si85": [2.11, 0.53, 3.41], "Si93": [9.47, 3.07, 0.49], "Si101": [3.34, 2.89, 2.22], "Si102": [10.44, 2.01, 3.11], "Si103": [3.07, 5.13, 4.14], "Si104": [5.29, 1.67, 3.38], "Si106": [1.63, 9.18, 1.36], "Ag113": [11.62, 11.64, 0.13]}}]}